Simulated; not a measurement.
{"formula": "MgFe2Pt9", "space_group": "P4/mmm", "property": "plasma frequency and Fermi velocity", "method": {"name": "r²SCAN", "program": "The DFT code and BoltzTraP2 26.3.1", "known_error": "In our tests on 28 metals, its plasma frequencies missed the measured ones by 13% in the median and were mostly too high, most of all in the magnets Fe and FeSn, at 1.7 and 2.6 times the measured."}, "notes": ["BoltzTraP2 interpolated the bands from 1053 irreducible k-points. The sums over the Fermi surface are at 300 K, without spin–orbit coupling. The plasma frequency is Drude's, unscreened. All electrons are taken to have one mean free path λ, which isn't calculated. Correlations that make electrons heavier are left out.", "These are the figures of the magnetic order that is given, and can change much with that order.", "The remaining notes are on the crystal's structure and ground state.", "r²SCAN can give a metal moments that are too large, or that the real one lacks, and can choose the wrong order."], "caution": "The crystal's structure or ground state is in some doubt; see the notes after the results.", "values": {"plasma_frequency_eV": 3.81, "rms_fermi_velocity_1e5_m_per_s": 3.43, "resistivity_times_mean_free_path_1e-16_ohm_m2": 12.9, "lowest_plasma_frequency_eV": 2.41, "highest_plasma_frequency_eV": 4.35, "resistivity_times_mean_free_path_along_best_axis_1e-16_ohm_m2": 10.1, "resistivity_times_mean_free_path_along_worst_axis_1e-16_ohm_m2": 29.5}, "structure": {"cell": {"a": 3.906, "c": 11.656}, "sites": [["Mg", "1a", 0, 0, 0], ["Fe", "2g", 0, 0, 0.3342], ["Pt", "1c", 0.5, 0.5, 0], ["Pt", "2e", 0, 0.5, 0.5], ["Pt", "2h", 0.5, 0.5, 0.3352], ["Pt", "4i", 0, 0.5, 0.1717]], "relaxed_in": "r²SCAN", "starting_structure": "a calculated one from the Alexandria database"}, "ground_state": {"method": "r²SCAN", "program": "dft", "energy_above_hull_meV_per_atom": 0, "magnetic_order": "antiferromagnetic", "kind_of_order_is_decided_in_this_method": false}, "notes_on_the_results": {"notes": ["The plasma frequency is 4.35 eV in the ab plane and 2.41 along c, with a root mean square of 3.81. On their own k-mesh, these sums have 0.70 states per eV and atom at the Fermi level.", "The resistivity times λ is 10.1 × 10⁻¹⁶ Ω m² in the ab plane and 29.5 along c, with a harmonic mean of 12.9.", "The remaining notes are on the crystal's structure and ground state.", "The magnetic order is undecided, since the lowest states are too close to rank with confidence."]}, "run_times": {"this_property": ["r²SCAN single point with band energies, 18 runs (24 atoms, 392 k-points, spin-polarised): from 65 s (bands at 36 k-points) to 2.3 min (bands at 210 k-points) on 16 vCPUs (AMD EPYC), summing to 33 min.", "BoltzTraP2, band interpolation and Boltzmann transport, 5 runs (24 atoms): from 8 s (34 bands, 36 irreducible k-points) to 26 s (36 bands, 1,053 irreducible k-points) on 4 vCPUs (AMD EPYC), summing to 72 s.", "Together these used 8.8 vCPU-hours."]}}